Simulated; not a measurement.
{"formula": "Na2YbCdSb2", "space_group": "Pmc2_1", "property": "electronic permittivity and Born charges", "method": {"name": "HSE06 perturbation theory, with the ions held, on the structure from r²SCAN+rVV10", "program": "dft", "known_error": "In our tests of HSE06 on 19 crystals without moments, the electronic permittivity was typically 2% from the measured one, and at worst 35% too low."}, "notes": ["The structure's stability wasn't tested in HSE06.", "The remaining notes are on the crystal's structure and ground state.", "r²SCAN binds trivalent Yb too weakly, by about 0.6 eV for each Yb atom beyond its usual error, and divalent YbCl₂ by 0.4, in our tests against measurement.", "r²SCAN puts ytterbium's filled 4f states too high, so the real gap may be much wider than r²SCAN's."], "caution": "Some of these results are doubtful; see the notes after them.", "structure": {"cell": {"a": 4.616, "b": 9.124, "c": 7.695}, "sites": [["Na", "2a", 0, 0.1696, 0], ["Na", "2b", 0.5, 0.0773, 0.316], ["Yb", "2a", 0, 0.4441, 0.3753], ["Cd", "2b", 0.5, 0.313, 0.7116], ["Sb", "2a", 0, 0.1573, 0.5961], ["Sb", "2b", 0.5, 0.3811, 0.0911]], "relaxed_in": "r²SCAN+rVV10", "starting_structure": "a calculated one from the Materials Project"}, "values": {"electronic_permittivity": null, "refractive_index": null, "principal_refractive_indices": null, "birefringence": null, "reflectance_below_the_gap": null, "electronic_polarisability_Å3_per_formula_unit": null, "electronic_permittivity_tensor": null, "born_charges_e": null}, "ground_state": {"method": "r²SCAN+rVV10", "program": "dft", "energy_above_hull_meV_per_atom": 0, "magnetic_order": "none"}, "notes_on_the_results": {"notes": ["The numbers that follow are only as calculated, and are too unsure to count as results. The response to a field didn't converge with the k-points of our usual mesh, and no finer one was run.", "Electronic permittivity ε∞, with the ions held: 10.08 along a, 9.17 along b and 10.35 along c, with a mean of 9.87. Well below the gap and above the vibrations, the mean gives a refractive index of 3.142, and the birefringence is 0.190.", "Born charges in e, as means over directions: Na1 +1.04 (principal values +0.76, +0.91 and +1.45), Na2 +1.40 (principal values +1.04, +1.36 and +1.82), Yb +1.88 (principal values +1.13, +2.22 and +2.28), Cd +1.73 (principal values +1.33, +1.81 and +2.05), Sb1 −3.04 (principal values −3.42, −3.05 and −2.64), Sb2 −3.02 (principal values −3.51, −3.02 and −2.53).", "Where the gap without exact exchange is narrow or closed, as it is here, HSE06's electronic permittivity can be far off.", "Spin–orbit coupling closes the gap in r²SCAN+rVV10, so these values, which leave it out, may be far off.", "The remaining notes are on the crystal's structure and ground state.", "Spin–orbit coupling takes the ground state's density of states at the Fermi level from 0.00 to 3.11 per eV per atom."]}, "run_times": {"this_property": ["HSE06 single point (12 atoms, 45 k-points): 2.1 min on 16 vCPUs (Intel Xeon).", "HSE06 DFPT permittivity and Born charges with their ground state (12 atoms, 45 k-points): 16 min on 32 vCPUs (AMD EPYC).", "Together these used 9.0 vCPU-hours."]}}